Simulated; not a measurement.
{"title": "Selective deposition: binding and first reactions of NMe₃ [trimethylamine] on amorphous Al₂O₃ with 7.2 OH per nm²", "series": [{"series": "Selective deposition: NMe₃ [trimethylamine] on each surface", "what_changes": "the surface"}, {"series": "Selective deposition: each inhibitor on amorphous Al₂O₃ with 7.2 OH per nm²", "what_changes": "the inhibitor"}], "method": {"slab": "The slab was cut from a glass that the learned potential PET-MAD-S 1.6 quenched from the melt, and that r²SCAN+rVV10 relaxed to zero stress. Its lower part is held, and carries three split water molecules. That potential placed the water, and annealed the slab, and r²SCAN+rVV10 then chose among several forms. For this record DFT relaxed all but the 52 held atoms of the slab's 111 (Al₃₆H₁₄O₆₁), in a periodic cell of 10.36 by 10.70 Å at 90° (1.11 nm²) that is 30 Å high.", "dft": "Plane-wave PAW DFT, with a cutoff of 540 eV (around which the plane waves fade out), the Γ point alone, Gaussian smearing of 0.01 eV and a dipole correction. Each gas is one molecule in a box, at the same cutoff. Structures were converged on r²SCAN+rVV10's own forces, to 0.03 eV/Å unless a doubt says otherwise, by our optimiser, in which a learned potential only chooses the next point. Each energy is then a single point with a search for lower electronic states, magnetic ones included. The values in HSE06-D3(BJ), optB88-vdW, rev-vdW-DF2 and ωB97M-V are such single points on r²SCAN+rVV10's structures, and not those methods' own minima or saddles.", "search_for_poses": "Poses of the whole molecule were proposed by the learned potential PET-MAD-S 1.6.0 and another learned potential, from 240 starts and by brief heating. DFT relaxed 6 of the lowest. The bound state is the lowest that stayed whole, of those and of the reactions' own starts, and a lower one may exist.", "search_for_reactions": "None of the sorts of reaction that we search suits this molecule and face, so only its binding was calculated. That doesn't show that it can't react.", "states": "All of these are r²SCAN+rVV10's, unless a key names another method. An atom's number is its place in the cell, and a bonded neighbour is any atom within about 1.3 times the sum of the covalent radii, which at a saddle can be a mere contact. An imaginary wavenumber is from DFT's curvature along a direction that the optimiser's model gave, so its size is a lower limit. A slab's gap and edges are those of the whole thin slab at its k-points, surface states and underside included, so they aren't the material's own. Where a molecule has no bound empty level, its LUMO is a state of its box. The dipole is the whole cell's, and is positive where its positive end is on top. Positions are those of the molecule and the atoms that hold it, with the vacuum along +z."}, "known_errors": ["This method's transition states missed our check against measurements: r²SCAN+rVV10 put 18 of 19, mostly of small molecules on silicon and metals, lower against the gas than experiments do, and was off by 0.38 eV on average (76% of their mean size, or 3.7 decades in a rate at 250 °C), and rev-vdW-DF2 by 0.30 eV (59%). A second check judged r²SCAN+rVV10's mean errors by pass marks that we fixed beforehand. Its measurements are mostly of small molecules, and its desorptions mostly of weakly bound ones, near 200 K. The 55 free-energy barriers to desorption from metals were 22% off, mostly too high, which passes, but is no better than guessing one value for all (rev-vdW-DF2 was 30% off, mostly too low, and misses). Without Au and Ag r²SCAN+rVV10's error is 32%, which would miss. The 31 on bare oxides and graphite were 18% off, which passes (rev-vdW-DF2 was 29% off, and misses). The 20 prefactors of desorption were 1.5 decades off, mostly too high, which only just passes, but is no better than guessing one value for all. The 16 free-energy barriers to a first reaction on metals were 26% off, mostly too low, which misses (rev-vdW-DF2 was 26% off, mostly too low, and misses). The 14 free-energy barriers to a layer's decomposition on metals were 51% off, mostly too high, which misses, and is no better than guessing one value for all (rev-vdW-DF2 was 50% off, and misses). The worst was four times too high, in a perfect layer that left its fragments no free site, and 3 more layers gave no value. The 10 chances that a precursor reacts at a collision were 4.2 decades off, too high in 8, which misses, and is no better than guessing one value for all (rev-vdW-DF2 was 4.0 decades off, too high in 8, and misses). About half of those references are our estimates from the dose that saturates a face, whereas the calculation is for its best site. The 12 chances that H₂ or CH₄ reacts at a collision with a metal were 1.6 decades off, too high in 12, which passes (rev-vdW-DF2 was 1.0 decades off, too high in 10, and passes). The 43 full layers' densities were 27% off, which misses. On metals the outcome was right for 42 of 43 molecules that react on heating, and 18 of 27 that leave whole, which misses. Another 5 of its slowest cases hadn't ended. No rate was checked for a precursor of Mo, Ru or Hf, on a native oxide, or for any precursor on a layer.", "In r²SCAN+rVV10, 39 bound states moved by 0.02 eV on average (1% of the binding), and by 0.2 eV at most. The tops of 34 fastest reactions moved by 0.11 eV (11% of the barrier): four were lower by 0.1 to 0.5 eV, and three were higher, the worst by 0.8 and 1.2 eV. Once a slower reaction's top fell by 0.5 eV, which made it the fastest. Both searches share their potentials and their rules for sites, so they can miss the same path.", "Outside the rates, energies are electronic ones, extrapolated to no smearing, with no zero-point, thermal or entropy terms and no spin–orbit coupling. They hold for this slab and coverage, and the slab's size wasn't varied for this case.", "The face is one ideal slab, without steps, defects or impurities other than any that its description names, and it carries one such molecule in each cell.", "These are calculated steps on ideal slabs, and no forecast of whether or where a film grows, even where the methods agree. A rule that we built on such steps called 22 of 50 published cases of selective deposition rightly (44%), where always saying “no selectivity” gets 25.", "The Al₂O₃ slab isn't in its lowest form. The values here count from the slab as it was prepared, unless they say otherwise."], "doubts": ["This is one patch of 1.1 nm² of one glass, whose sites differ from each other and from other patches'."], "binding": {"value": {"quantity": "adsorption energy, which is negative where it binds. With its sign turned it's the barrier to desorption, if none lies in the way of adsorption", "eV": {"r²SCAN+rVV10": -1.41, "HSE06-D3(BJ)": -1.35, "optB88-vdW": -1.47, "rev-vdW-DF2": -1.3, "ωB97M-V": -1.5}, "agreement": "The slab's 5 methods with dispersion agree on the sign, and span 0.20 eV, or 14% of r²SCAN+rVV10's value."}, "relaxed_poses_above_the_lowest_in_r²SCAN+rVV10_eV": "0.00, 0.00, 0.00, 0.49, 0.49, 0.51. These are the relaxations' own energies, before any search for a lower magnetic state.", "held_by": "1 bond between its N and the face's Al", "shortest_distances_Å": {"its N to the face's Al": 2.1}, "states": {"the surface alone": {"bonded_neighbours_Å": {"Al89": "O90 1.82, O81 1.85, O71 1.85, O56 1.88, O78 1.93"}, "bader_charges_e": {"Al89": 2.59}, "gap_eV": {"r²SCAN+rVV10": 4.59, "HSE06-D3(BJ)": 5.68}, "band_edges_from_the_vacuum_eV": {"r²SCAN+rVV10": {"highest_filled": -6.72, "lowest_empty": -2.14}, "HSE06-D3(BJ)": {"highest_filled": -7.6, "lowest_empty": -1.92}}, "dipole_e_Å": -0.24}, "the free molecule": {"bonded_neighbours_Å": {"N113": "C112 1.45, C115 1.45, C114 1.45", "C115": "H122 1.09, H124 1.09, H123 1.11, N113 1.45"}, "bader_charges_e": {"N113": -1.03, "C115": 0.39}, "homo_lumo_gap_eV": {"r²SCAN+rVV10": 4.96, "HSE06-D3(BJ)": 5.37}}, "the bound molecule": {"bonded_neighbours_Å": {"Al89": "O90 1.83, O71 1.87, O81 1.89, O78 1.97, O56 2.23, N113 2.10", "N113": "C112 1.48, C114 1.48, C115 1.49, Al89 2.10", "C115": "H124 1.09, H122 1.09, H123 1.09, N113 1.49"}, "bader_charges_e": {"Al89": 2.59, "N113": -1.17, "C115": 0.32, "sum over the atoms from the gas": 0.02}, "gap_eV": {"r²SCAN+rVV10": 4.65, "HSE06-D3(BJ)": 5.71}, "dipole_e_Å": 0.11}}, "vibrations": {"method": "r²SCAN+rVV10, harmonic, with imaginary wavenumbers written as negative", "moving_atoms": "C3H9N", "zero_point_energy_less_the_reactants_eV": 0.11, "wavenumbers_per_cm": [3159, 3152, 3132, 3105, 3098, 3096, 3010, 3003, 2998, 1516, 1508, 1499, 1486, 1485, 1475, 1471, 1440, 1432, 1263, 1256, 1254, 1122, 1118, 1068, 1007, 1000, 833, 525, 442, 431, 341, 336, 275, 250, 226, 202, 104, 84, 44]}, "positions_Å": "O56 8.60 5.95 13.52; O71 8.92 6.82 15.93; O78 6.47 7.14 14.87; O81 6.02 4.70 14.90; Al89 7.56 5.62 15.47; O90 8.62 4.14 15.42; C112 6.06 4.43 17.77; N113 6.94 5.57 17.47; C114 6.22 6.82 17.83; C115 8.13 5.44 18.36; H116 5.18 4.44 17.13; H117 6.61 3.50 17.61; H118 5.75 4.47 18.82; H119 6.84 7.69 17.61; H120 5.97 6.80 18.89; H121 5.30 6.90 17.25; H122 8.70 4.56 18.08; H123 7.80 5.36 19.40; H124 8.76 6.32 18.25"}, "rates": {"about": "Rates are by transition-state theory, from each named method's energies on r²SCAN+rVV10's structures, with a value for each temperature. The spread is the range of the methods' logarithms. rev-vdW-DF2 and optB88-vdW are close kin, so their agreement shows little. Gases are ideal, with their translation, rigid rotation, symmetry number and spin. Calculated vibrations are r²SCAN+rVV10's harmonic ones, of the whole molecule and of the surface's light atoms that it engages. A small imaginary one counts as real, and any under 50 cm⁻¹ is raised to that. Every site is taken to cover 0.2 nm², to match the calculated one, to ignore its neighbours and to trap each molecule that strikes it while it's empty. Desorption follows from that by detailed balance. “At once” marks a constant over kT/h, about 10¹³ s⁻¹, where this theory fails and no spread is given. Tunnelling, other conformers and a weakly bound molecule's free gliding are left out, so the spread isn't the whole error. These are single steps on an ideal face, and not rates of growth.", "celsius": [150, 250, 350, 450], "gas_pressure_Pa": 10, "log10_collisions_with_a_site_per_second": [4.5, 4.5, 4.4, 4.4], "the_whole_molecule": {"vibrations": "calculated", "entropy_of_adsorption_J_per_mol_K_at_250_C_and_1_bar": -175, "desorption": {"log10_prefactor_per_second_at_250_C": 17.4, "arrhenius_activation_energy_eV_at_250_C": {"r²SCAN+rVV10": 1.25, "rev-vdW-DF2": 1.14, "optB88-vdW": 1.31, "HSE06-D3(BJ)": 1.19, "ωB97M-V": 1.34}, "log10_rate_constant_per_second": {"r²SCAN+rVV10": [2.5, 5.3, 7.3, 8.6], "rev-vdW-DF2": [3.8, 6.4, 8.2, 9.4], "optB88-vdW": [1.7, 4.8, 6.8, 8.2], "HSE06-D3(BJ)": [3.2, 6.0, 7.8, 9.1], "ωB97M-V": [1.4, 4.5, 6.6, 8.0], "spread": [2.4, 1.9, 1.6, 1.4]}}, "log10_share_of_sites_taken_if_it_did_not_react": {"r²SCAN+rVV10": [0.0, -0.9, -2.8, -4.2], "rev-vdW-DF2": [-0.1, -2.0, -3.8, -5.0], "optB88-vdW": [0.0, -0.5, -2.3, -3.8], "HSE06-D3(BJ)": [0.0, -1.5, -3.3, -4.7], "ωB97M-V": [0.0, -0.3, -2.1, -3.6], "spread": [0.1, 1.7, 1.7, 1.4]}}}, "run_times": ["placing of the adsorbate's starts, by geometry alone: 4 s on 4 vCPUs (Intel Xeon).", "relaxations with a learned potential, and not DFT, 2 runs (124 atoms): 3 to 43 s each on one shared H100.", "anneals by molecular dynamics, and relaxations with a learned potential, and not DFT (124 atoms): 32 s on one shared H100.", "search for poses with the learned potential PET-MAD-S 1.6.0 and D3 (124 atoms): 1,442 s on 16 vCPUs (Intel Xeon).", "r²SCAN+rVV10 relaxation, with the learned potential PET-MAD choosing the steps, 8 runs (111 to 124 atoms): 35 to 110 s each on 16 vCPUs (AMD EPYC, Intel Xeon).", "r²SCAN+rVV10 single point, with a search for lower electronic states, 3 runs (111 to 124 atoms): 37 to 154 s each on 16 vCPUs (AMD EPYC).", "r²SCAN+rVV10 relaxation of a molecule in the DFT code, with the learned potential PET-MAD choosing the steps (13 atoms): 44 s on 8 vCPUs (AMD EPYC).", "r²SCAN+rVV10 single point of a molecule in the DFT code, with a search for lower electronic states (13 atoms): 42 s on 8 vCPUs (AMD EPYC).", "r²SCAN+rVV10 force constants by finite differences in the DFT code, 2 runs (124 atoms): 268 to 282 s each on 16 vCPUs (AMD EPYC).", "r²SCAN+rVV10 force constants by finite differences in the DFT code (13 atoms): 787 s on 8 vCPUs (Intel Xeon).", "rev-vdW-DF2 single point, with a search for lower electronic states, 2 runs (111 to 124 atoms): 30 to 37 s each on 16 vCPUs (AMD EPYC).", "optB88-vdW single point, with a search for lower electronic states, 2 runs (111 to 124 atoms): 39 to 83 s each on 16 vCPUs (AMD EPYC).", "HSE06-D3(BJ) single point, with a search for lower electronic states (111 atoms): 14 s on one H200.", "ωB97M-V single point, with a search for lower electronic states (111 atoms): 23 s on one H200.", "rev-vdW-DF2 single point of a molecule in the DFT code, with a search for lower electronic states (13 atoms): 29 s on 8 vCPUs (Intel Xeon).", "optB88-vdW single point of a molecule in the DFT code, with a search for lower electronic states (13 atoms): 47 s on 8 vCPUs (Intel Xeon).", "HSE06-D3(BJ) single point of a molecule in the DFT code, with a search for lower electronic states (13 atoms): 42 s on 8 vCPUs (Intel Xeon).", "ωB97M-V single point of a molecule in the DFT code, with a search for lower electronic states (13 atoms): 172 s on 8 vCPUs (Intel Xeon).", "HSE06-D3(BJ) single point, with a search for lower electronic states (124 atoms): 20 s on one H100.", "ωB97M-V single point, with a search for lower electronic states (124 atoms): 31 s on one H100."]}